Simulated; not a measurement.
{"formula": "C22H22MnN8O6S2", "space_group": "P-1", "property": "dielectric response", "method": {"name": "r²SCAN+rVV10 finite displacements for the vibrations and the Born charges, by forces and Berry phases, and HSE06 perturbation theory for the electronic permittivity, at 0 K, in its magnetic order", "program": "dft", "known_error": "In our tests of this method on magnetic insulators in which HSE06 gave a value, most of them with a U, the electronic permittivity was typically 5% from the measured one (12 crystals, whose mean errors reached 10%), and the static one typically 7% (15, many measured at room temperature, whose mean errors reached 21%), but no tested crystal was molecular or hydrogen-bonded or was made of layers or chains."}, "notes": ["Perturbation theory here doesn't take r²SCAN with spin, so the electronic permittivity is HSE06's, on the same structure.", "Harmonic stretches of bonds to H lie several per cent above the real ones.", "The indices and the reflectance, at normal incidence, hold well below the gap and above the vibrations, and the polarisability is by Clausius and Mossotti's relation. A single permittivity is a mean over directions, and the single index and the reflectance follow from the mean electronic permittivity. The principal indices are listed lowest first, and the birefringence is their spread.", "Tensors have x along a and y in the plane of a and b, and a Born tensor is that of the atom at its site's listed position, with a row for each direction of the field. An element's sites are numbered in the structure's order.", "The listed frequencies are harmonic, at Γ and transverse, with each degenerate set given once. Stability away from Γ wasn't calculated.", "The remaining notes are on the crystal's structure and ground state.", "Without a U, the gap in r²SCAN+rVV10 of a compound with moments on an open d shell can be several times too narrow.", "r²SCAN+rVV10 can choose the wrong magnetic order, or give one to a crystal that really has none."], "caution": "Some of these results are doubtful; see the notes after them.", "values": {"static_permittivity": null, "electronic_permittivity": 2.63, "ionic_permittivity": null, "refractive_index": 1.62, "principal_refractive_indices": [1.556, 1.625, 1.678], "birefringence": 0.122, "reflectance_below_the_gap": 0.056, "electronic_polarisability_Å3_per_formula_unit": 53.1, "static_permittivity_tensor": null, "electronic_permittivity_tensor": [[2.58, -0.04, 0.14], [-0.04, 2.62, 0.12], [0.14, 0.12, 2.68]], "born_charges_e": [{"site": "Mn", "mean": 2.53, "tensor": [[2.55, -0.14, 0.17], [-0.09, 2.36, -0.1], [0.15, -0.16, 2.67]]}, {"site": "C1", "mean": 0.01, "tensor": [[-0.21, 0.02, -0.09], [0.09, 0.16, -0.04], [-0.07, 0.22, 0.09]]}, {"site": "C2", "mean": 0.22, "tensor": [[0.13, 0.07, -0.27], [-0.02, -0.15, -0.09], [-0.28, -0.14, 0.66]]}, {"site": "C3", "mean": 0.24, "tensor": [[0.28, 0.56, 0], [0.47, 0.47, 0.09], [0.03, 0.08, -0.04]]}, {"site": "C4", "mean": -0.01, "tensor": [[-0.14, 0.2, -0.07], [0.1, 0.13, -0.03], [-0.15, -0.21, -0.01]]}, {"site": "C5", "mean": -0.08, "tensor": [[0.11, -0.13, 0.03], [-0.18, -0.13, -0.02], [-0.01, -0.08, -0.22]]}, {"site": "C6", "mean": -0.06, "tensor": [[-0.03, -0.04, 0.05], [-0.06, -0.12, 0.03], [-0.02, 0.09, -0.04]]}, {"site": "C7", "mean": 0.01, "tensor": [[0.09, -0.13, 0.24], [0.14, 0.03, 0.05], [0.13, -0.14, -0.07]]}, {"site": "C8", "mean": -0.09, "tensor": [[-0.11, -0.02, -0.05], [0.12, -0.11, 0.08], [0.13, -0.06, -0.05]]}, {"site": "C9", "mean": -0.03, "tensor": [[-0.13, 0.16, -0.11], [-0.07, 0.23, -0.28], [-0.01, -0.09, -0.19]]}, {"site": "C10", "mean": -0.05, "tensor": [[-0.21, 0.03, -0.13], [-0.01, 0.07, 0.04], [-0.26, 0.1, -0.01]]}, {"site": "C11", "mean": -0.32, "tensor": [[-0.27, 0.02, -0.05], [-0.05, -0.32, -0.01], [-0.04, 0.09, -0.36]]}, {"site": "O1", "mean": -1.57, "tensor": [[-1.9, -0.5, 0.38], [-0.3, -1.23, 0.37], [0.12, 0.41, -1.57]]}, {"site": "O2", "mean": -1.57, "tensor": [[-1.16, 0.47, -0.38], [0.37, -2.18, 0.41], [-0.38, 0.77, -1.35]]}, {"site": "O3", "mean": -1.55, "tensor": [[-0.94, -0.09, 0.07], [0.04, -1.79, -0.75], [0.1, -0.68, -1.93]]}, {"site": "N1", "mean": -0.7, "tensor": [[-0.61, 0, 0.17], [0.02, -0.52, -0.01], [0.22, -0.13, -0.98]]}, {"site": "N2", "mean": -0.69, "tensor": [[-0.87, -0.36, -0.08], [-0.38, -0.72, -0.11], [-0.09, -0.1, -0.49]]}, {"site": "N3", "mean": -0.56, "tensor": [[-0.44, -0.1, 0.34], [-0.04, -0.24, 0.35], [0.37, 0.34, -1.0]]}, {"site": "N4", "mean": -0.58, "tensor": [[-0.43, -0.52, 0.09], [-0.44, -1.1, 0.01], [0.12, -0.09, -0.19]]}, {"site": "H1", "mean": 0.22, "tensor": [[0.29, -0.05, 0.04], [-0.06, 0.1, 0.04], [0.04, 0.01, 0.27]]}, {"site": "H2", "mean": 0.15, "tensor": [[0.22, -0.1, 0.02], [-0.11, 0.05, 0.1], [0.05, 0.02, 0.18]]}, {"site": "H3", "mean": 0.17, "tensor": [[0.26, 0.01, 0], [-0.04, 0.09, -0.02], [0.04, -0.01, 0.15]]}, {"site": "H4", "mean": 0.09, "tensor": [[0.06, 0.13, 0.01], [0.13, 0.11, -0.07], [0.01, -0.07, 0.12]]}, {"site": "H5", "mean": 0.14, "tensor": [[0.1, -0.01, -0.04], [-0.04, 0.18, -0.03], [-0.02, -0.02, 0.14]]}, {"site": "H6", "mean": 0.62, "tensor": [[0.43, 0.2, -0.24], [0.04, 0.54, -0.52], [-0.1, -0.42, 0.89]]}, {"site": "H7", "mean": 0.16, "tensor": [[0.23, -0.07, 0.05], [-0.02, 0.12, -0.07], [0.02, 0, 0.12]]}, {"site": "H8", "mean": 0.68, "tensor": [[0.35, 0.31, -0.14], [0.3, 1.32, 0.03], [-0.08, 0.24, 0.38]]}, {"site": "H9", "mean": 0.13, "tensor": [[0.14, 0.05, -0.06], [0.06, 0.09, 0.03], [-0.08, 0.04, 0.16]]}, {"site": "H10", "mean": 0.21, "tensor": [[0.15, 0, -0.03], [-0.01, 0.23, 0.06], [-0.01, 0.07, 0.26]]}, {"site": "H11", "mean": 0.17, "tensor": [[0.24, -0.07, 0.01], [-0.08, 0.11, 0.03], [-0.02, 0.04, 0.18]]}, {"site": "S", "mean": 3.36, "tensor": [[3.12, 0.05, 0.15], [0.06, 3.4, 0.37], [0.16, -0.2, 3.55]]}], "infrared_active_frequencies_cm-1": [34, 55, 68, 75, 81, 91, 98, 104, 120, 128, 140, 152, 155, 168, 174, 194, 199, 222, 238, 242, 311, 338, 353, 463, 527, 562, 588, 605, 636, 638, 677, 678, 680, 754, 760, 768, 802, 807, 813, 834, 841, 852, 870, 893, 937, 942, 953, 960, 966, 1013, 1041, 1084, 1086, 1097, 1113, 1117, 1165, 1170, 1183, 1188, 1192, 1202, 1210, 1232, 1271, 1281, 1285, 1346, 1354, 1375, 1427, 1455, 1464, 1514, 1520, 1529, 1561, 1567, 1623, 3181, 3203, 3220, 3228, 3231, 3240, 3257, 3258, 3275, 3316, 3327], "permittivity_that_each_adds": null, "other_optical_frequencies_cm-1": [34, 48, 64, 70, 73, 87, 93, 114, 117, 125, 135, 141, 153, 158, 161, 177, 198, 210, 272, 309, 337, 473, 484, 511, 539, 565, 574, 634, 639, 650, 677, 684, 749, 756, 776, 812, 833, 839, 843, 849, 851, 865, 890, 937, 940, 951, 960, 965, 1007, 1012, 1076, 1087, 1097, 1111, 1114, 1120, 1166, 1170, 1188, 1195, 1201, 1203, 1223, 1235, 1281, 1285, 1347, 1354, 1382, 1434, 1455, 1464, 1487, 1514, 1523, 1561, 1568, 1594, 1640, 3181, 3203, 3219, 3227, 3231, 3240, 3257, 3259, 3275, 3315, 3329], "highest_polar_longitudinal_frequency_cm-1": 3351}, "structure": {"cell": {"a": 7.876, "b": 9.708, "c": 9.922, "alpha": 59.76, "beta": 85.48, "gamma": 75.18}, "sites": [["Mn", "1a", 0, 0, 0], ["C", "2i", 0.1416, 0.9438, 0.7111], ["C", "2i", 0.1656, 0.1766, 0.674], ["C", "2i", 0.1808, 0.2572, 0.0122], ["C", "2i", 0.1902, 0.0276, 0.5611], ["C", "2i", 0.2466, 0.6105, 0.621], ["C", "2i", 0.2595, 0.5973, 0.4892], ["C", "2i", 0.3381, 0.0087, 0.1537], ["C", "2i", 0.3959, 0.555, 0.7208], ["C", "2i", 0.4166, 0.1093, 0.1717], ["C", "2i", 0.4233, 0.5293, 0.4493], ["C", "2i", 0.4438, 0.5154, 0.3123], ["O", "2i", 0.1426, 0.4781, 0.2667], ["O", "2i", 0.1801, 0.7563, 0.1386], ["O", "2i", 0.3293, 0.5699, 0.0463], ["N", "2i", 0.1264, 0.0381, 0.7804], ["N", "2i", 0.1905, 0.1023, 0.0536], ["N", "2i", 0.2054, 0.1748, 0.5401], ["N", "2i", 0.315, 0.2659, 0.0812], ["H", "2i", 0.0816, 0.3639, 0.9326], ["H", "2i", 0.1181, 0.8227, 0.7747], ["H", "2i", 0.1644, 0.2796, 0.6889], ["H", "2i", 0.1196, 0.6618, 0.6497], ["H", "2i", 0.1435, 0.6401, 0.4139], ["H", "2i", 0.2175, 0.2757, 0.436], ["H", "2i", 0.2141, 0.9971, 0.4696], ["H", "2i", 0.3351, 0.3718, 0.0685], ["H", "2i", 0.3778, 0.877, 0.2038], ["H", "2i", 0.3855, 0.5666, 0.8242], ["H", "2i", 0.466, 0.9145, 0.7633], ["S", "2i", 0.2606, 0.5852, 0.1802]], "relaxed_in": "r²SCAN+rVV10", "starting_structure": "a measured one from the Crystallography Open Database"}, "ground_state": {"method": "r²SCAN+rVV10", "program": "dft", "energy_above_hull_meV_per_atom": 211, "magnetic_order": "ferromagnetic", "kind_of_order_is_decided_in_this_method": false}, "notes_on_the_results": {"notes": ["The static permittivity is too unsure to count as a result. A polar vibration, at 34 cm⁻¹, is too near zero to tell whether the crystal would distort, since for such a vibration a real frequency under 60 cm⁻¹ can't be told from an imaginary one. As calculated, the static permittivity would be principal values of 3.40, 3.71 and 3.94, with a mean of 3.69. The lowest vibration that adds 0.1 or more is at 168 cm⁻¹ (kinetic energy 31% O, 31% C, 17% N and 10% S). The polar vibrations' mean frequency, weighted by what each adds and taken over inverse squares, is only roughly 140 cm⁻¹. That leaves out those under 55 cm⁻¹, which together add only 0.02.", "The lowest optical vibration's kinetic energy is 46% C, 21% N and 17% O, and the highest one's 92% H.", "Where the gap without exact exchange is narrow or closed, as it is here, HSE06's electronic permittivity can be far off.", "The structure's symmetry forbids piezoelectricity.", "For comparison, the crystal was relaxed again and calculated wholly in PBEsol, with a U of 3.9 eV on Mn, without dispersion forces. Its volume there is 16.1% larger. Its gap on the k-mesh is then 1.97 eV. That gives a mean electronic permittivity of 2.48 and a static one of 3.46, with the lowest vibration at 26 cm⁻¹. That relaxation, and any run in PBEsol with phonons or Berry phases, count in this record's times, but not in its values.", "The remaining notes are on the crystal's structure and ground state.", "The magnetic order is undecided, since the lowest states are too close to rank with confidence. The spins lie 7.9 Å or more apart and hardly couple, so they would be paramagnetic at all but the lowest temperatures."]}, "run_times": {"this_property": ["r²SCAN+rVV10 finite-difference Γ-point phonons with their ground state (61 atoms, 36 k-points, spin-polarised): 86 min on 16 vCPUs (Intel Xeon).", "r²SCAN+rVV10 single point with Berry-phase polarisation, 184 runs (61 atoms, 80 k-points, spin-polarised): 26 s to 4.6 min each on 16 vCPUs, summing to 3.3 h.", "HSE06 single point (61 atoms, 18 k-points, spin-polarised): 82 s on 16 vCPUs (Intel Xeon).", "HSE06 DFPT permittivity and Born charges with their ground state (61 atoms, 18 k-points, further k-points of its own for the field's response, spin-polarised): 17 min on 32 vCPUs (Intel Xeon).", "PBEsol+U single point (61 atoms, 18 k-points, spin-polarised): 11 s on 16 vCPUs (Intel Xeon).", "PBEsol+U relaxation, 3 runs (61 atoms, spin-polarised): from 10 s (18 k-points, 2 steps) to 80 s (18 k-points, 16 steps) on 16 vCPUs, summing to 2.2 min.", "PBEsol+U single point with band energies, 2 runs (61 atoms, 4×4×4 k-mesh, spin-polarised): 94 s (bands at 60 k-points) and 1.8 min (bands at 68 k-points) on 16 vCPUs (Intel Xeon).", "PBEsol+U DFPT Γ-point phonons, permittivity and Born charges with their ground state (61 atoms, 3×3×3 k-mesh, further k-points of its own for the field's response, spin-polarised): 22 min on 16 vCPUs (AMD EPYC).", "Together these used 93 vCPU-hours."]}}